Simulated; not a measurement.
{"formula": "BaBi2O4", "space_group": "C2/m", "property": "point defect", "of": {"defect": "interstitial O"}, "method": {"name": "r²SCAN+rVV10 supercell at one k-point, searched from several starting structures in PBEsol, corrected for its size, and set against HSE06's band edges", "program": "VASP 6.6.1, with our DFT code for the band edges and the permittivity, and pydefect 0.10.1 for the correction", "known_error": "This sort of defect wasn't checked systematically, but donors' levels deeper than 0.1 eV were 0.4 eV from measured ones on average, and anion vacancies' 0.6 eV; formation energies were 0.5 eV off for Schottky and Frenkel pairs, nearly all in halides, and a like calculation of neutral oxygen vacancies was 0.8 eV off."}, "notes": ["Charges from 0 to −2 were calculated, in a supercell of 56 atoms whose images lie 10.7 Å apart. There, at one mean-value k-point, away from Γ, VASP relaxed nine defect structures with PBEsol, and then, with r²SCAN+rVV10, the best at each charge that the defect held. A relaxation stops, often at its first step in the second functional, once it is predicted to gain under 4 meV more in the first or 8 meV in the second, and that gain is counted. One that runs out of steps may have up to 50 meV left. The size correction (after Kumagai and Oba) uses a static permittivity of 9 to 38 by axis.", "The remaining notes are on the crystal's structure and ground state.", "Without spin–orbit coupling, a wide gap in r²SCAN+rVV10 of an oxide of Bi is typically within about 10% of the measured edge of absorption.", "With spin–orbit coupling a gap in r²SCAN+rVV10 is usually too narrow, so it needn't be nearer the real one than the gap without."], "caution": "Some of these results are doubtful; see the notes after them.", "values": {"host_band_gap_eV": 3.72, "stable_charges": [0, -1, -2], "further_charges_may_be_stable": true, "transition_levels": [{"charges": "0/-1", "above_valence_band_eV": 1.93, "below_conduction_band_eV": 1.79}, {"charges": "-1/-2", "above_valence_band_eV": 2.04, "below_conduction_band_eV": 1.68}], "formation_energy_with_fermi_level_at_valence_band_top_eV": {"0": 1.25, "-1": 3.17, "-2": 5.22}, "formation_energy_with_fermi_level_in_mid_gap_eV": 1.25, "growth_for_these_energies": {"favours_the_defect": "most", "chemical_potentials_from_elements_at_0_K_eV": {"O": -1.14}, "in_equilibrium_with": ["solid Bi₂O₃ from the Materials Project", "solid BaBiO₃ from the Materials Project"]}, "opposite_growth": {"chemical_potentials_from_elements_at_0_K_eV": {"O": -2.3}, "in_equilibrium_with": ["elemental Bi", "solid Ba₂Bi₂O₅ from the Materials Project"], "adds_to_formation_energy_eV": 1.15}, "unpaired_electrons": {"0": 0, "-1": 1, "-2": 0}, "capture_of_a_carrier": {"charge_before": -1, "captures": "hole", "zero_phonon_line_eV": 1.92, "relaxation_energy_eV": 0.9, "mean_phonon_energy_meV": 49, "huang_rhys_factor": 18.1, "classical_barrier_to_nonradiative_capture_eV": 0.3, "emission_peak_if_radiative_eV": 1.03, "emission_width_at_300_K_eV": 0.58}}, "structure": {"cell": {"a": 19.614, "b": 4.425, "c": 6.076, "beta": 91.65}, "sites": [["Ba", "4i", 0.232, 0, 0.2672], ["Bi", "4i", 0.0993, 0, 0.8142], ["Bi", "4i", 0.4296, 0, 0.736], ["O", "4i", 0.0843, 0, 0.165], ["O", "4i", 0.2022, 0, 0.8403], ["O", "4i", 0.3367, 0, 0.5785], ["O", "4i", 0.4033, 0, 0.0739]], "relaxed_in": "r²SCAN+rVV10", "starting_structure": "a calculated one, made by putting other elements into a structure from the Materials Project or the Crystallography Open Database and relaxing it with the learned potential PET-OMat"}, "ground_state": {"method": "r²SCAN+rVV10", "program": "our DFT code", "energy_above_hull_meV_per_atom": 0, "magnetic_order": "none"}, "notes_on_the_results": {"notes": ["Aligned by the mean electrostatic potential, HSE06's valence-band top lies 0.52 eV below r²SCAN+rVV10's, and its conduction-band bottom 0.19 eV above r²SCAN+rVV10's, whose gap is 3.02 eV with the supercell's settings. These values leave out spin–orbit coupling, which narrows the ground state's gap by 0.16 eV. Unless it is said below, a deep level stays put while those edges move, so its depth changes by that edge's shift.", "At a charge of −2, it has 4 Bi at 2.33 to 2.75 Å. At a charge of −1, with one unpaired electron and 40% of the atoms' spin on one O, it has 2 Bi at 2.18 to 2.58 Å and 1 O at 2.65 Å. At a charge of 0, it has 1 Bi at 2.02 Å.", "From its element at 0 K, whatever else that would form, it costs 1.14 eV less.", "At a charge of −1 the defect can capture a hole from the valence-band top, which frees 1.92 eV. The atoms then move, by 3.0 amu^½ Å in mass-weighted distance, and give 0.90 eV to phonons, so the emission peaks at 1.03 eV. Of that relaxation, 0.26 eV is the correction for the cell's size, mostly for the ions' polarisation beyond it. The motion and its forces are only those within the cell. By the forces that set off that motion, the phonons' mean energy is 49 meV, and so the Huang–Rhys factor is 18. That makes the band 0.50 eV wide at half its height in the cold, and 0.58 eV at 300 K. The two states' parabolas cross 0.30 eV up, which is the classical barrier to capture without light. Any error in HSE06's gap passes into these energies. Stiff modes rule the phonons' mean energy, so the Huang–Rhys factor is a lower bound. The hole is taken from its band's edge, though by this method it first traps itself in this crystal, by 0.50 eV, which would lower the zero-phonon line by as much. In our tests in GaN, this method's emission peaks were 0.15 to 0.9 eV too low.", "No run was made at a positive charge, since the search stops where PBEsol shows no level of the defect's own for more holes, so such a state isn't ruled out.", "O₂ is taken as no richer than at 1000 K and 1 bar, and all else is at 0 K. With the Fermi level less than 1.11 eV below the conduction-band bottom its energy is below zero, so it would form until it had pushed the Fermi level back.", "The charge −1 is stable by only 0.06 eV, which is within this method's error, so it may not be stable at all. Each charge's spin was chosen at a k-point that splits degenerate levels, and in PBEsol unless another came close there, so a higher one may be the true one. Only its likeliest places were calculated, so a lower one may have been missed. Only the nearest neighbours are listed, so longer bonds may be left out. In such a compound of Bi, HSE06's gap may be too wide as well as too narrow, and the levels' depths err with it. The edges' error also passes into the formation energies of charged states, and of those with a shallow or localised carrier.", "The remaining notes are on the crystal's structure and ground state.", "The crystal's relaxation moved far from the starting structure."]}, "run_times": {"this_property": ["Our DFT code, r²SCAN single point (14 atoms, 36 k-points): 8 s on 4 vCPUs (AMD EPYC 9R45).", "Our DFT code, r²SCAN single point (14 atoms, 144 k-points): 12 s on 16 vCPUs (AMD EPYC).", "Our DFT code, r²SCAN single point with band energies, 4 runs (14 atoms): from 13 s (100 k-points, bands at 4 k-points) to 29 s (36 k-points, bands at 90 k-points) on 4 vCPUs (Intel Xeon), summing to 86 s.", "Our DFT code, HSE06 single point with band energies (14 atoms, 25 k-points, bands at 6 k-points): 93 s on 16 vCPUs (AMD EPYC).", "Our DFT code, r²SCAN DFPT Γ-point phonons, permittivity and Born charges with their ground state (14 atoms, 36 k-points, further k-points of its own for the field's response): 1.7 min on 4 vCPUs (Intel Xeon 6975P-C).", "pydefect, finite-size charge corrections, 13 runs: 2 to 4 s each on 4 vCPUs (AMD EPYC), summing to 35 s.", "Its runs, timed or not, include those on the perfect crystal, and any on an element, but not those behind its hull of competing phases."]}}